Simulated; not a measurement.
{"formula": "Bi2ZnO4", "space_group": "C2/m", "property": "refractive index and optical absorption", "method": {"name": "r²SCAN by independent particles, moved to HSE06's gap, without excitons, local fields, phonons or spin–orbit coupling", "program": "dft", "known_error": "In our tests on 54 crystals with direct gaps over 1.2 eV, it missed the refractive index measured below the gap by 3% on average, while Abbe numbers were about a quarter too high, and absorption near the edge was often only half the measured."}, "notes": ["Local fields would lower the index and the absorption most for light polarised perpendicular to its layers. In our tests on four layered semiconductors, that index less the one within the layers was 0.2 to 0.6 too high, so a large birefringence may be half the real one, and a small one many times too small or of the wrong sign. If p, d or f levels of Bi form a band edge, spin–orbit coupling mixes them, which can brighten a weak or forbidden transition, though not one that parity forbids, and can shrink the spread between polarisations.", "The onsets share the error of HSE06's gap. In our tests on 150 semiconductors to which it gave 1 to 4 eV, HSE06 missed the measured gap by 0.3 eV on average, and was up to about 1 eV too narrow in ionic ones.", "Coordinates of k are in the reciprocal axes of the conventional cell.", "The remaining notes are on the crystal's structure and ground state.", "The gap of an oxide of Zn, Cd, In or tetravalent Sn in r²SCAN is often half the real one."], "caution": "Some of these results are doubtful; see the notes after them.", "values": {"refractive_index_at_long_wavelengths": 2.27, "electronic_permittivity": 5.16, "refractive_index_at_589_nm": 2.36, "refractive_index_at_589_nm_by_polarisation": {"nearly perpendicular to the bc plane": 2.29, "at 7° from c": 2.37, "along b": 2.42}, "birefringence_at_long_wavelengths": 0.12, "birefringence_at_589_nm": 0.129, "abbe_number": 20, "onset_of_direct_absorption_at_1_per_μm_eV": 4.01, "onset_above_band_gap_eV": 1.01, "onset_of_direct_absorption_at_10_per_μm_eV": 4.42, "direct_absorption_at_589_nm_per_μm": 0, "efficiency_of_an_ideal_solar_cell_0.5_μm_thick_by_direct_absorption_percent": 0.3}, "structure": {"cell": {"a": 10.321, "b": 3.416, "c": 6.657, "beta": 116.09}, "sites": [["Bi", "4i", 0.2024, 0, 0.7278], ["Zn", "2a", 0, 0, 0], ["O", "4i", 0.1691, 0, 0.2997], ["O", "4i", 0.376, 0, 0.0575]], "relaxed_in": "r²SCAN", "starting_structure": "a calculated one from the Materials Project"}, "ground_state": {"method": "r²SCAN", "program": "dft", "energy_above_hull_meV_per_atom": 61, "magnetic_order": "none"}, "notes_on_the_results": {"notes": ["Every transition is moved up by 0.89 eV, which makes the least direct gap 3.39 eV, as in HSE06. The band gap in HSE06 is 3.00 eV, and without phonons nothing is absorbed between the two.", "The transition across r²SCAN's least direct gap, at the zone-boundary point k = (1, 0, 0), is forbidden or nearly so: its Kane energy 2|p|²/m is under 0.01 eV. The first transition at that point whose mean Kane energy is 1 eV or more lies 1.05 eV higher.", "Direct absorption that is under 1 per μm, but can still matter in a thick piece, begins at the least direct gap of 3.39 eV.", "Some polarisation reaches 1 per μm at 3.62 eV, and at 4.05 eV all of them do, a spread of 0.42 eV. The first polarisation lies at 41° from a and the last along b, 90° apart.", "Up to 10 eV, the mean ε₂, smoothed, has a peak of 8.3 at 5.8 eV.", "Sunlight (AM1.5G) offers 1.9 mA/cm² above the band gap of 3.00 eV, of which a film 500 nm thick on a mirror, with no reflection at its front, absorbs 0.1 by direct transitions. With only the radiative loss of a perfect absorber with that gap, a film's efficiency would be 0.3%. With so indirect a gap a real film also absorbs with a phonon's help, as silicon does, and could be far more efficient.", "Spin–orbit coupling, which is left out, narrows the least direct gap by 0.08 eV, and may move the onsets by as much.", "The remaining notes are on the crystal's structure and ground state.", "The crystal's relaxation began in space group P-1 with 14 atoms in the primitive cell, and ended within 0.03 Å of the higher symmetry of space group C2/m.", "Another structure of this formula, one built by analogy with a form of ZnSb₂O₄, in space group P4_2/mbc, lies 12 meV per atom below the crystal."]}, "run_times": {"this_property": ["HSE06 single point with band energies (7 atoms, 108 k-points, bands at 6 k-points): 16 s on 16 vCPUs (AMD EPYC).", "r²SCAN single point with independent-particle optics, 2 runs (7 atoms, 192 k-points): 9 s (1 k-point for the optics, 13 empty bands) and 3.0 min (23 empty bands) on 4 vCPUs (AMD EPYC).", "Together these used 17 vCPU-minutes."]}}